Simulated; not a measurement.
{"formula": "AcVO4", "space_group": "I4_1/amd", "property": "band gap", "method": {"name": "HSE06, without phonons or spin–orbit coupling, but for the values that name the coupling", "program": "dft"}, "notes": ["The change that spin–orbit coupling makes to the gap is from HSE06 made self-consistent with it.", "Coordinates of k are in the reciprocal axes of the conventional cell."], "values": {"band_gap_eV": 4.67, "gap_type": "indirect", "valence_top_at": "zone-boundary point k = (0.5, 0, 0.5)", "conduction_bottom_at": "Γ", "least_direct_gap_eV": 4.74, "least_direct_gap_at": "Γ", "band_gap_with_spin_orbit_eV": 4.65, "least_direct_gap_with_spin_orbit_eV": 4.74}, "structure": {"origin_choice": 2, "cell": {"a": 7.644, "c": 6.712}, "sites": [["Ac", "4a", 0, 0.75, 0.125], ["V", "4b", 0, 0.25, 0.375], ["O", "16h", 0, 0.0763, 0.2135]], "relaxed_in": "r²SCAN", "starting_structure": "a calculated one, made by putting other elements into a structure from the Materials Project or the Crystallography Open Database and relaxing it with the learned potential PET-OMat"}, "ground_state": {"method": "r²SCAN", "program": "dft", "energy_above_hull_meV_per_atom": 0, "band_gap_eV": 3.52, "band_gap_with_spin_orbit_eV": 3.51, "magnetic_order": "none"}, "notes_on_the_results": {"on_the_method": {"known_error": "In our tests on 35 oxides of early transition metals to which it gave over 4 eV, HSE06's gap was always wider than the measured one, mostly an edge of absorption, by 1.0 eV on average."}}, "run_times": {"this_property": ["HSE06 single point with band energies, 2 runs (12 atoms, 3×3×3 k-mesh): 14 s (bands at 1 k-point) and 17 s (bands at 4 k-points) on 16 vCPUs (AMD EPYC).", "HSE06+SOC single point with band energies (12 atoms, 3×3×3 k-mesh, bands at 1 k-point): 3.4 min on 32 vCPUs (Intel Xeon).", "Together these used 2.0 vCPU-hours."]}}